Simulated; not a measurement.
{"series": "Capture at the levels of Cu_In in zinc-blende InP", "what_changes": "the charge", "about": "These values are gathered from the members' own records, and the series may have further members that aren't given here. A pair of members is compared in the methods that have both. The methods disagree on it if two put it in opposite orders, each by more than any stated margin, and it's otherwise too close to tell if one is within that margin. Signs are counted likewise. A percentage is null where the mean size is within the margin. Agreement between methods doesn't show that they're right.", "quantities": [{"quantity": "the level above the valence band, in eV", "methods_and_checks": ["DFT, in supercells of 120 to 224 sites, with the screened hybrid HSE06, r²SCAN with 1/ε∞ of exact exchange (DD-r²SCAN), the middle-range hybrid HISS and plain r²SCAN. Each has its own band edges and its own curves, along the line between the two charges' minima. A small v is a vacancy. HSE06's levels passed their lab check, missing 55 measured ones, mostly in Si, Ge and GaN, by 0.13 eV on average (10% of the gap), while HISS's and r²SCAN's failed it. HSE06's differences within a host missed by 0.14 eV, nearly their own mean size, its only three in oxides were about 0.4 eV too shallow, and no gate oxide or silicon nitride was checked."], "members": [{"member": "(0/-1)", "HSE06": 0.24, "DD-r²SCAN": 0.33, "HISS": 0.28, "r²SCAN": 0.23}, {"member": "(-1/-2)", "DD-r²SCAN": 0.75, "r²SCAN": 0.54}]}, {"quantity": "the mean of the two charges' relaxation energies, in eV", "methods_and_checks": ["DFT, in supercells of 120 to 224 sites, with the screened hybrid HSE06, r²SCAN with 1/ε∞ of exact exchange (DD-r²SCAN), the middle-range hybrid HISS and plain r²SCAN. Each has its own band edges and its own curves, along the line between the two charges' minima. A small v is a vacancy. These missed their lab check: 20 in HSE06, mostly in GaN, were too large by 0.17 eV on average (53% of their mean), as an offset and not a factor, though changes within a host were good to 28%."], "members": [{"member": "(0/-1)", "HSE06": 0.1, "DD-r²SCAN": 0.09, "HISS": 0.13, "r²SCAN": 0.07}, {"member": "(-1/-2)", "HSE06": 0.13, "HISS": 0.14, "r²SCAN": 0.09}]}, {"quantity": "the classical barrier to capturing an electron, in eV, where the level is in the gap and the curves give one under 2.5", "methods_and_checks": ["DFT, in supercells of 120 to 224 sites, with the screened hybrid HSE06, r²SCAN with 1/ε∞ of exact exchange (DD-r²SCAN), the middle-range hybrid HISS and plain r²SCAN. Each has its own band edges and its own curves, along the line between the two charges' minima. A small v is a vacancy. These missed their lab check: half of 16 in HSE06 were 0.12 to 2.3 eV where the measured activation energy is under 0.09, so a high one doesn't show that the real capture is slow."], "members": [{"member": "(0/-1)", "note": "HSE06's and r²SCAN's rest on an extended curve."}, {"member": "(-1/-2)"}]}, {"quantity": "the classical barrier to capturing a hole, in eV, where the level is in the gap and the curves give one under 2.5", "methods_and_checks": ["DFT, in supercells of 120 to 224 sites, with the screened hybrid HSE06, r²SCAN with 1/ε∞ of exact exchange (DD-r²SCAN), the middle-range hybrid HISS and plain r²SCAN. Each has its own band edges and its own curves, along the line between the two charges' minima. A small v is a vacancy. These missed their lab check: half of 16 in HSE06 were 0.12 to 2.3 eV where the measured activation energy is under 0.09, so a high one doesn't show that the real capture is slow."], "members": [{"member": "(0/-1)", "note": "HSE06's, DD-r²SCAN's, HISS's and r²SCAN's rest on an extended curve.", "HSE06": 0.08, "HISS": 0.07}, {"member": "(-1/-2)", "note": "HSE06's, DD-r²SCAN's, HISS's and r²SCAN's rest on an extended curve."}]}]}